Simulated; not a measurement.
{"formula": "BaB12H12", "space_group": "P31c", "property": "orbital make-up of the electronic states", "method": {"name": "r²SCAN, with Löwdin's projections of the states", "program": "our DFT code", "known_error": "In our tests on 61 crystals, our DFT code and VASP agreed within 0.05 eV on a centre and 1 point on a share nine times in ten, but another choice of orbitals often changes a share by 10 to 60% of itself, and typically moves a centre by 0.1 eV, or by 0.3 for an early metal's d and 0.7 for a metal's p."}, "notes": ["Our DFT code projects the states on free atoms' orbitals, made orthogonal by Löwdin's method, and our own script averages over energy, so counts and shares are approximate.", "A shell's centre is the mean energy of the middle 80% of its filled states, over all its element's atoms, and its marks are the means around their 10% and 90% points. Its count includes its share of the bonds, so a formally empty shell has one too.", "Energies are from the valence-band top, and states are counted down to −12 eV, or −17 for Ba 5p and B 2p. A shell may have gaps between its marks, so its centre is a mean and needn't be a level. Weight in a distant band can pull a mark far out, and the centre too.", "The shares of the highest filled and the lowest empty state are means over any states that are degenerate with them. Those within 0.3 eV can differ, since a flatter band nearby can outweigh that state.", "The rest of the states lies in shells that aren't named, such as most elements' outer s, or in no orbital, as between the atoms. At the lowest empty state it is so large that the named shells are a poor description. Most metals' empty p shells aren't projected on, so their neighbours' counts and shares take in part of that weight.", "The empty d shell of Ba is projected on for the shares, and not for the counts.", "The d shell of Ba is wide enough to take in part of the neighbours' states, so its weight in the filled states can be too high.", "These states are calculated without spin–orbit coupling, which would split Ba 5p.", "The remaining notes are on the crystal's structure and ground state.", "The gap in r²SCAN is typically 20 to 30% too narrow, by our tests."], "values": {"filled_shells": {"Ba 5p": {"electrons_per_atom": 6.0, "centre_eV": -10.9, "lower_mark_eV": -11.0, "upper_mark_eV": -9.1}, "B 2p": {"electrons_per_atom": 2.4, "centre_eV": -2.25, "lower_mark_eV": -7.9, "upper_mark_eV": -0.1}, "H 1s": {"electrons_per_atom": 1.0, "centre_eV": -2.38, "lower_mark_eV": -5.6, "upper_mark_eV": -0.3}}, "shares_within_0.3_eV_of_the_valence_band_top_percent": {"B 2p": 85, "H 1s": 13, "Ba 5d": 1, "the rest": 2}, "shares_within_0.3_eV_of_the_conduction_band_bottom_percent": {"Ba 5d": 48, "B 2p": 38, "H 1s": 4, "the rest": 10}, "shares_of_the_highest_filled_state_percent": {"B 2p": 83, "H 1s": 15, "the rest": 1}, "shares_of_the_lowest_empty_state_percent": {"H 1s": 23, "B 2p": 12, "Ba 5d": 1, "the rest": 64}}, "structure": {"cell": {"a": 7.292, "c": 11.776}, "sites": [["Ba", "2b", "1/3", "2/3", -0.0003], ["B", "6c", 0.0848, 0.4711, 0.3477], ["B", "6c", 0.1365, 0.7194, 0.4023], ["B", "6c", 0.1797, 0.5448, 0.4887], ["B", "6c", 0.2121, 0.6998, 0.2613], ["H", "6c", 0.0016, 0.7596, 0.9223], ["H", "6c", 0.0739, 0.4586, 0.5706], ["H", "6c", 0.0902, 0.4223, 0.8249], ["H", "6c", 0.1243, 0.7243, 0.1816]], "relaxed_in": "r²SCAN", "starting_structure": "a calculated one from the Materials Project"}, "ground_state": {"method": "r²SCAN", "program": "our DFT code", "energy_above_hull_meV_per_atom": 0, "magnetic_order": "none"}, "notes_on_the_results": {"notes": ["The highest energy at which Ba 5p holds most of the states is −10.80 eV, and the next band begins 1.65 eV above that."]}, "run_times": {"this_property": ["Our DFT code, r²SCAN single point with density of states, 2 runs (50 atoms, 48 k-points, 405-point k-mesh for the density of states): 48 to 82 s each on 16 vCPUs (AMD EPYC).", "Of these, the runs added for the analysis of the shells (methods run: r²SCAN) used 22 vCPU-minutes.", "Of these, the runs added for the analysis of the band edges (methods run: r²SCAN) used 13 vCPU-minutes.", "A calculation may also rest on runs that weren't added for it."]}}